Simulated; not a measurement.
{"formula": "Rb2Ag4S3", "space_group": "C2/m", "property": "point defect", "of": {"defect": "S vacancy", "site": ["S", "4i", 0.0324, 0, 0.7742]}, "method": {"name": "DD-RSH-CAM supercell at one k-point, with the atoms held where r²SCAN left them after a search in PBEsol, and corrected for its size", "program": "VASP 6.6.1, with our DFT code for the band gap and the permittivities, and pydefect 0.10.1 for the correction", "known_error": "Seven anion vacancies' levels were 0.2 eV from measured ones on average."}, "notes": ["The remaining notes are on the crystal's structure and ground state.", "r²SCAN puts Cu's and Ag's filled d levels too high, so such a compound's gap is typically 0.6 to 1.1 eV too narrow, and can close."], "caution": "Some of these results are doubtful; see the notes after them.", "structure": {"cell": {"a": 18.093, "b": 4.3, "c": 11.851, "beta": 108.39}, "sites": [["Rb", "4i", 0.1688, 0, 0.3407], ["Rb", "4i", 0.3113, 0, 0.1581], ["Ag", "4i", 0.0841, 0, 0.5833], ["Ag", "4i", 0.0873, 0, 0.0079], ["Ag", "4i", 0.4813, 0, 0.8688], ["Ag", "4i", 0.4882, 0, 0.6258], ["S", "4i", 0.0324, 0, 0.7742], ["S", "4i", 0.347, 0, 0.8929], ["S", "4i", 0.3614, 0, 0.4596]], "relaxed_in": "r²SCAN", "starting_structure": "a calculated one from the Materials Project"}, "values": {"host_band_gap_eV": 1.39, "stable_charges": [2, 1, 0], "further_charges_may_be_stable": true, "transition_levels": [{"charges": "+2/+1", "above_valence_band_eV": 0.75, "below_conduction_band_eV": 0.64}, {"charges": "+1/0", "above_valence_band_eV": 0.78, "below_conduction_band_eV": 0.62}]}, "ground_state": {"method": "r²SCAN", "program": "our DFT code", "energy_above_hull_meV_per_atom": 1, "magnetic_order": "none"}, "notes_on_the_results": {"notes": ["Those differ slightly, which adds to the error of any difference between the runs, and can by itself fail a check.", "Charges from +2 to 0 were calculated, in a supercell of 54 atoms whose images lie 11.1 Å apart. There, at one mean-value k-point, away from Γ, VASP relaxed eight defect structures with PBEsol, and then, with r²SCAN, the best at each charge that the defect held. A relaxation stops, often at its first step in the second functional, once it is predicted to gain under 4 meV more in the first or 8 meV in the second, and that gain is counted. One that runs out of steps may have up to 50 meV left. The size correction (after Kumagai and Oba) uses a static permittivity of 8 to 22 by axis, from our DFT code's perturbation theory with r²SCAN. That functional gives this crystal a direct gap of only 0.44 eV, so the permittivity is a rough one, from a coarse k-mesh that avoids the points of high symmetry. Of three sites it is on the one that is lowest at a charge of +2, by 0.24 and 0.38 eV in PBEsol. Its other charges were started only there, and on another site its levels may differ.", "VASP then ran DD-RSH-CAM on three of the defect's structures and on the perfect cell, with the atoms held. Those are the states that were stable in r²SCAN or might become so, and the hybrid hasn't tested any other charge. The valence-band top is the perfect cell's highest level, moved by r²SCAN's step from its k-point to the true top, and the gap of 1.4 eV is DD-RSH-CAM's by our DFT code. DD-RSH-CAM's share of exact exchange falls from 100% at short range to 16% at long range, which is the inverse of the crystal's electronic permittivity, and is half way between at 0.4 Å.", "As the Fermi level rises through the gap, the defect's charge goes from +2 to +1, then 0. (+2/+1) lies 0.75 eV above the valence-band top and 0.64 eV below the conduction-band bottom. (+1/0) lies 0.78 eV above the valence-band top and 0.62 eV below the conduction-band bottom. No negative state was found to be stable in the gap.", "Counting from the valence-band top, the study from r²SCAN's energies, in HSE06's gap of 0.9 eV, has (+2/0) at 0.40 eV. That puts (+2/0) 0.54 eV below HSE06's conduction-band bottom.", "At a charge of +2, its 6 nearest Ag (at first 2.63 to 2.73 Å away) move by up to 0.6 Å outwards. At a charge of +1, with one unpaired electron and 60% of the atoms' spin on three Ag and four S, its 6 nearest Ag (at first 2.63 to 2.73 Å away) move by up to 0.1 Å outwards and 0.1 Å inwards. At a charge of 0, its 6 nearest Ag (at first 2.63 to 2.73 Å away) move by up to 0.2 Å inwards.", "No run was made at a negative charge, since the search stops where PBEsol shows no level of the defect's own for more electrons, so such a state isn't ruled out. Not every starting structure settled in the search for a distortion that traps an electron at a charge of +2, so a lower state at a charge of +1 may have been missed.", "The charge +1 is stable by only 0.02 eV, which is within this method's error, so it may not be stable at all."]}, "run_times": {"this_property": ["Our DFT code, r²SCAN DFPT permittivity and Born charges with their ground state (18 atoms, 120 k-points, further k-points of its own for the field's response): 3.2 min on 16 vCPUs (AMD EPYC).", "Our DFT code, RPA@r²SCAN dielectric matrix at one q-point with its ground state (18 atoms, 3 k-points, 1,825 empty bands, 150 eV screening cutoff): 68 s on 16 vCPUs (AMD EPYC).", "Our DFT code, DD-RSH-CAM single point (18 atoms, 60 k-points): 5.1 min on 32 vCPUs (Intel Xeon).", "Our DFT code, r²SCAN single point (18 atoms, 24 k-points): 15 s on 4 vCPUs (AMD EPYC).", "Our DFT code, HSE06 single point, 2 runs (18 atoms, 60 k-points): 3.3 to 4.1 min each on 32 vCPUs (AMD EPYC).", "Our DFT code, r²SCAN single point with band energies (18 atoms, 60 k-points, bands at 4 k-points): 25 s on 4 vCPUs (AMD EPYC).", "Our DFT code, r²SCAN DFPT permittivity and Born charges with their ground state (18 atoms, 25 k-points): 4.7 min on 16 vCPUs (AMD EPYC).", "Our DFT code, r²SCAN DFPT Γ-point phonons with their ground state (18 atoms, 25 k-points): 23 min on 16 vCPUs (AMD EPYC).", "pydefect, finite-size charge corrections, 10 runs: 2 to 3 s each on 4 vCPUs (AMD EPYC), summing to 26 s.", "Its runs, timed or not, include those on the perfect crystal, and the semilocal search for the defect's structures."]}}